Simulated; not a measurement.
{"formula": "PaICl6", "space_group": "P-1", "property": "band gap", "method": {"name": "HSE06, without phonons or spin–orbit coupling, but for the values that name the coupling", "program": "dft", "known_error": "In our three tests on gaps that end in an empty f level, HSE06 without spin–orbit coupling lay 0 to 1.1 eV above the measured optical gap."}, "notes": ["The change that spin–orbit coupling makes to the gap is from HSE06 made self-consistent with it.", "Coordinates of k are in the reciprocal axes of the conventional cell.", "The remaining notes are on the crystal's structure and ground state.", "Few compounds of Pa have been made, so a missing competing phase is likelier than usual."], "values": {"band_gap_eV": 2.82, "gap_type": "indirect", "valence_top_at": "Γ", "conduction_bottom_at": "zone-boundary point k = (0.5, −0.5, 0)", "least_direct_gap_eV": 2.86, "least_direct_gap_at": "Γ", "band_gap_with_spin_orbit_eV": 2.65, "least_direct_gap_with_spin_orbit_eV": 2.69}, "structure": {"cell": {"a": 6.445, "b": 7.121, "c": 7.023, "alpha": 62.14, "beta": 63.75, "gamma": 78.93}, "sites": [["Pa", "1a", 0, 0, 0], ["I", "1e", 0.5, 0.5, 0], ["Cl", "2i", 0.2134, 0.3447, 0.6963], ["Cl", "2i", 0.2181, 0.9393, 0.2427], ["Cl", "2i", 0.3088, 0.7998, 0.7493]], "relaxed_in": "r²SCAN+rVV10", "starting_structure": "a calculated one from the Alexandria database"}, "ground_state": {"method": "r²SCAN+rVV10", "program": "dft", "energy_above_hull_meV_per_atom": 32, "band_gap_eV": 1.8, "band_gap_with_spin_orbit_eV": 1.57, "magnetic_order": "none"}, "run_times": {"this_property": ["HSE06 single point with band energies, 2 runs (8 atoms): 44 s (3×3×3 k-mesh, bands at 1 k-point) and 2.7 min (48 k-points, bands at 6 k-points) on 16 vCPUs (Intel Xeon).", "HSE06+SOC single point with band energies (8 atoms, 3×3×3 k-mesh, bands at 1 k-point): 2.3 min on 16 vCPUs (AMD EPYC).", "Together these used 92 vCPU-minutes."]}}